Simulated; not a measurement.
{"formula": "C8H24N4P4", "space_group": "I4_1/a", "property": "orbital make-up of the electronic states", "method": {"name": "r²SCAN+rVV10, with Löwdin's projections of the states", "program": "our DFT code", "known_error": "In our tests on 61 crystals, our DFT code and VASP agreed within 0.05 eV on a centre and 1 point on a share nine times in ten, but another choice of orbitals often changes a share by 10 to 60% of itself, and typically moves a centre by 0.1 eV, or by 0.3 for an early metal's d and 0.7 for a metal's p."}, "notes": ["Our DFT code projects the states on free atoms' orbitals, made orthogonal by Löwdin's method, and our own script averages over energy, so counts and shares are approximate.", "A shell's centre is the mean energy of the middle 80% of its filled states, over all its element's atoms, and its marks are the means around their 10% and 90% points. Its count includes its share of the bonds, so a formally empty shell has one too.", "What a shell has below the lowest energy that is counted, as in the 2s bands of N, O and F, is left out, so its count can be short.", "Energies are from the valence-band top, and states are counted down to −12 eV. A shell may have gaps between its marks, so its centre is a mean and needn't be a level. Weight in a distant band can pull a mark far out, and the centre too.", "The shares of the highest filled and the lowest empty state are means over any states that are degenerate with them. Those within 0.3 eV can differ, since a flatter band nearby can outweigh that state.", "The remaining notes are on the crystal's structure and ground state.", "In a crystal of molecules, the gap in r²SCAN+rVV10 was typically 35 to 45% narrower than by G₀W₀ in our tests."], "caution": "Some of these results are doubtful; see the notes after them.", "structure": {"origin_choice": 2, "cell": {"a": 15.345, "c": 6.392}, "sites": [["C", "16f", 0.0887, 0.0431, 0.2718], ["C", "16f", 0.1173, 0.1019, 0.8561], ["H", "16f", 0.0542, 0.0534, 0.4191], ["H", "16f", 0.0679, 0.4819, 0.7998], ["H", "16f", 0.0971, 0.3575, 0.5106], ["H", "16f", 0.0868, 0.0418, 0.8013], ["H", "16f", 0.1591, 0.437, 0.3725], ["H", "16f", 0.1585, 0.0404, 0.305], ["P", "16f", 0.0662, 0.1332, 0.0993], ["N", "16f", 0.0352, 0.3628, 0.0444]], "relaxed_in": "r²SCAN+rVV10", "starting_structure": "a measured one from the Crystallography Open Database"}, "values": {"filled_shells": {"C 2p": {"electrons_per_atom": 3.6, "centre_eV": -4.87, "lower_mark_eV": -6.3, "upper_mark_eV": -2.7}, "H 1s": {"electrons_per_atom": 0.6, "centre_eV": -5.02, "lower_mark_eV": -6.8, "upper_mark_eV": -3.7}, "P 3p": {"electrons_per_atom": 1.6, "centre_eV": -5.18, "lower_mark_eV": -8.2, "upper_mark_eV": -3.3}, "N 2p": {"electrons_per_atom": 4.4, "centre_eV": -2.49, "lower_mark_eV": -8.2, "upper_mark_eV": -0.3}}, "shares_within_0.3_eV_of_the_valence_band_top_percent": {"N 2p": 89, "C 2p": 4, "H 1s": 2, "P 3p": 2, "the rest": 4}, "shares_within_0.3_eV_of_the_conduction_band_bottom_percent": {"H 1s": 45, "C 2p": 6, "P 3p": 2, "the rest": 46}, "shares_of_the_highest_filled_state_percent": {"N 2p": 89, "C 2p": 4, "P 3p": 2, "H 1s": 1, "the rest": 4}, "shares_of_the_lowest_empty_state_percent": {"H 1s": 46, "C 2p": 5, "P 3p": 1, "the rest": 47}}, "ground_state": {"method": "r²SCAN+rVV10", "program": "our DFT code", "energy_above_hull_meV_per_atom": 15, "magnetic_order": "none"}, "notes_on_the_results": {"notes": ["The rest of the states lies in shells that aren't named, such as most elements' outer s, or in no orbital, as between the atoms. At the conduction-band bottom it is so large that the named shells are a poor description."]}, "run_times": {"this_property": ["Our DFT code, r²SCAN+rVV10 single point with density of states (80 atoms, 5×5×5 k-mesh, 10×10×10 k-mesh for the density of states): 3.1 min on 16 vCPUs (AMD EPYC)."]}}